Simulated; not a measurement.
{"formula": "Sr2CaRhO6", "space_group": "Fm-3m", "property": "refractive index and optical absorption", "method": {"name": "r²SCAN by independent particles, moved to HSE06's gap, without excitons, local fields, phonons or spin–orbit coupling", "program": "dft", "known_error": "We have no test on magnets, and in our tests on 54 other crystals with direct gaps over 1.2 eV, it missed the refractive index measured below the gap by 3% on average."}, "notes": ["The onsets share the error of HSE06's gap. In our one test on a magnet of a 4d or 5d metal HSE06's gap was about 2 eV wider than the measured one, and in 44 magnetic insulators of 3d metals it missed by 0.7 eV on average.", "The remaining notes are on the crystal's structure and ground state.", "r²SCAN can choose the wrong magnetic order, or give one to a crystal that really has none."], "caution": "Some of these results are doubtful; see the notes after them.", "values": {"refractive_index_at_long_wavelengths": 2.69, "electronic_permittivity": 7.24, "refractive_index_at_589_nm": 2.36, "abbe_number": null, "onset_of_direct_absorption_at_1_per_μm_eV": 1.62, "onset_above_band_gap_eV": 0.71, "onset_of_direct_absorption_at_10_per_μm_eV": 1.81, "direct_absorption_at_589_nm_per_μm": 51, "efficiency_of_an_ideal_solar_cell_0.5_μm_thick_by_direct_absorption_percent": 18.2}, "structure": {"cell": {"a": 8.198}, "sites": [["Sr", "8c", 0.25, 0.25, 0.25], ["Ca", "4a", 0, 0, 0], ["Rh", "4b", 0.5, 0.5, 0.5], ["O", "24e", 0.268, 0, 0]], "relaxed_in": "r²SCAN", "starting_structure": "a calculated one from the Alexandria database"}, "ground_state": {"method": "r²SCAN", "program": "dft", "energy_above_hull_meV_per_atom": 48, "magnetic_order": "antiferromagnetic"}, "notes_on_the_results": {"notes": ["Every transition is moved up by 0.75 eV, which makes the least direct gap 0.91 eV, as in HSE06. That is also its band gap.", "The transition across r²SCAN's least direct gap is forbidden or nearly so: its Kane energy 2|p|²/m is under 0.01 eV. The first transition at that point whose mean Kane energy is 1 eV or more lies 0.80 eV higher.", "Direct absorption that is under 1 per μm, but can still matter in a thick piece, begins at the least direct gap of 0.91 eV.", "Some polarisation reaches 1 per μm at 1.55 eV, and at 1.74 eV all of them do, a spread of 0.19 eV.", "Up to 8 eV, the mean ε₂, smoothed by 0.1 eV, has peaks of 14 at 2.0 eV, 9.5 at 2.6 eV, 1.8 at 4.2 eV and 6.2 at 5.9 eV.", "Light of 589 nm lies above the direct gap, so the index there is the real part of a complex one, which we haven't tested and which can change fast with the wavelength. The mean index doesn't rise from 656 nm to 486, where it is 4.40 and 2.76, so it has no Abbe number.", "Sunlight (AM1.5G) offers 52.1 mA/cm² above the band gap of 0.91 eV, of which a film 500 nm thick on a mirror, with no reflection at its front, absorbs 32.5. With only the radiative loss of a perfect absorber with that gap, a film's efficiency would be 18.2%. That is as uncertain as the absorption near the edge.", "The shift exceeds the gap that it corrects, so the strength of the absorption near the edge is uncertain. Where that absorption is strong, the index is uncertain too, even at long wavelengths. In a magnet one shift for all transitions is crude, and those within an ion's own shell, which colour many such crystals, are missing. Its magnetic order, with its orbitals, has less symmetry than the given structure, and so adds to any difference between polarisations. Domains, or warmth, would average that part out.", "The order of its spins splits polarisations that the given structure makes alike, so the spread of the onsets is unsure, and the birefringence may owe something to that order.", "HSE06 can hold up moments and open a false gap in a compound of a 4d or 5d metal that is really a metal, as many ruthenates and molybdates are.", "The remaining notes are on the crystal's structure and ground state.", "The crystal lies 48 meV per atom above another structure of this formula, one from Alexandria in space group P2_1/c.", "Without a U, the gap in r²SCAN of a compound with moments on an open d shell can be several times too narrow.", "The ground state leaves out spin–orbit coupling, which is strong on Rh, and can change or remove the moments, and with them the order and any gap."]}, "run_times": {"this_property": ["HSE06 single point with band energies, 3 runs (20 atoms, 32 k-points, spin-polarised): from 23 s (bands at 3 k-points) to 24 s (bands at 2 k-points) on 16 vCPUs (AMD EPYC), summing to 71 s.", "PBEsol+U single point, 6 runs (20 atoms, 8 k-points, spin-polarised): 6 to 12 s each on 4 vCPUs (Intel Xeon), summing to 59 s.", "PBEsol+U search for the lowest filling of the orbitals (20 atoms, 8 k-points, spin-polarised, light settings): 8 s on 4 vCPUs (Intel Xeon).", "r²SCAN single point with independent-particle optics (20 atoms, 150 k-points, 75-point k-mesh for the optics, 183 bands, k·p interpolation between the k-points, spin-polarised): 40 s on 16 vCPUs (AMD EPYC).", "r²SCAN single point with independent-particle optics (20 atoms, 150 k-points, 1 k-point for the optics, 64 empty bands, spin-polarised): 19 s on 16 vCPUs (AMD EPYC).", "Together these used 39 vCPU-minutes."]}}